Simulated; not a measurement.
{"formula": "K4(H2P2O7)2·H2O", "space_group": "C2/c", "property": "point defect", "of": {"defect": "Cl on O's site", "site": ["O", "4e", 0, 0.5009, 0.25]}, "method": {"name": "HSE06 supercell at one k-point, with the atoms held where r²SCAN left them after a search in PBEsol, and corrected for its size", "program": "VASP 6.6.1, with our DFT code for the band gap and the permittivities, and pydefect 0.10.1 for the correction"}, "notes": ["Only the nearest neighbours are listed, so longer bonds may be left out.", "The remaining notes are on the crystal's structure and ground state.", "The gap in r²SCAN is typically 20 to 30% too narrow, by our tests."], "caution": "Some of these results are doubtful; see the notes after them.", "structure": {"cell": {"a": 18.031, "b": 6.925, "c": 14.262, "beta": 121.07}, "sites": [["K", "8f", 0.0164, 0.2233, 0.3961], ["K", "8f", 0.2232, 0.4079, 0.3711], ["H", "8f", 0.0494, 0.4122, 0.7868], ["H", "8f", 0.0911, 0.2983, 0.65], ["H", "8f", 0.1461, 0.2398, 0.9665], ["P", "8f", 0.1409, 0.0937, 0.7846], ["P", "8f", 0.1697, 0.4456, 0.0939], ["O", "4e", 0, 0.5009, 0.25], ["O", "8f", 0.0828, 0.1565, 0.6608], ["O", "8f", 0.1112, 0.4856, 0.1377], ["O", "8f", 0.1142, 0.1009, 0.3003], ["O", "8f", 0.148, 0.2394, 0.0389], ["O", "8f", 0.1444, 0.2548, 0.8581], ["O", "8f", 0.1751, 0.4044, 0.5224], ["O", "8f", 0.2354, 0.0826, 0.7962]], "relaxed_in": "r²SCAN", "starting_structure": "a calculated one from the Materials Project"}, "values": {"host_band_gap_eV": 7.12, "stable_charges": [1, -1], "transition_levels": [{"charges": "+1/-1", "above_valence_band_eV": 4.28, "below_conduction_band_eV": 2.83}]}, "ground_state": {"method": "r²SCAN", "program": "our DFT code", "energy_above_hull_meV_per_atom": 14, "magnetic_order": "none"}, "notes_on_the_results": {"notes": ["Charges from +1 to −1 were calculated, in a supercell of 116 atoms whose images lie 9.7 Å apart. There, at one mean-value k-point, away from Γ, VASP relaxed 13 defect structures with PBEsol, and then, with r²SCAN, the best at each charge that the defect held. A relaxation stops, often at its first step in the second functional, once it is predicted to gain under 4 meV more in the first or 8 meV in the second, and that gain is counted. One that runs out of steps may have up to 50 meV left. The size correction (after Kumagai and Oba) uses a static permittivity of 5.0 to 5.6 by axis. Of three sites it is on the one that is lowest at a charge of +1, by 0.65 and 0.72 eV in PBEsol. Its other charges were started only there, and on another site its levels may differ. Of the eight sites that O has, only three were calculated.", "VASP then ran HSE06 on three of the defect's structures and on the perfect cell, with the atoms held. Those are the states that were stable in r²SCAN or might become so, and the hybrid hasn't tested any other charge. The valence-band top is the perfect cell's highest level, moved by r²SCAN's step from its k-point to the true top, and the gap of 7.1 eV is HSE06's by our DFT code.", "As the Fermi level rises through the gap, the defect's charge goes from +1 to −1. (+1/−1) lies 4.28 eV above the valence-band top and 2.83 eV below the conduction-band bottom. It takes more than one electron at once (negative U), and there the charge 0 lies 2.17 eV higher.", "Counting from the valence-band top, the study from r²SCAN's energies, in the same gap, has (+1/−1) at 4.15 eV.", "At a charge of +1, it has 2 H at 1.78 Å, where O had 2 H at 0.97 Å, and 2 H atoms have moved 0.7 to 0.8 Å away from the defect's site. At a charge of −1, it has 4 H at 2.20 to 3.07 Å and 3 K at 2.94 to 3.17 Å, where O had 4 H at 0.97 to 3.01 Å and 2 K at 2.74 Å, and one H atom has moved 2.5 Å away from the defect's site.", "HSE06 often makes so wide a gap too narrow, by a few tenths of an eV or, in the widest, by over 2 eV, so levels may lie further from one edge or both than is given, and one just inside the true gap may be missed."], "on_the_method": {"known_error": "Twenty donors' levels were 0.13 eV from measured ones on average, but the eight deeper than 0.1 eV were 0.3 off and the worst 1.2."}}, "run_times": {"this_property": ["Our DFT code, r²SCAN single point (58 atoms, 24 k-points): 20 s on 16 vCPUs (Intel Xeon).", "Our DFT code, HSE06 single point with band energies (58 atoms, 12 k-points, bands at 1 k-point): 8.8 min on 32 vCPUs (Intel Xeon).", "Our DFT code, r²SCAN single point with band energies (58 atoms, 30 k-points, bands at 4 k-points): 28 s on 16 vCPUs (Intel Xeon).", "Our DFT code, r²SCAN DFPT Γ-point phonons, permittivity and Born charges with their ground state (58 atoms, 24 k-points, further k-points of its own for the field's response): 7.4 min on 16 vCPUs (Intel Xeon).", "pydefect, finite-size charge corrections, 16 runs: 2 to 3 s each on 4 vCPUs, summing to 39 s.", "Its runs, timed or not, include those on the perfect crystal, and the semilocal search for the defect's structures."]}}